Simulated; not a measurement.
{"formula": "YInSe2", "space_group": "R-3m", "property": "band gap", "method": {"name": "HSE06, without phonons or spin–orbit coupling, but for the values that name the coupling", "program": "dft", "known_error": "In our tests on 150 semiconductors to which it gave 1 to 4 eV, HSE06 missed the measured gap by 0.3 eV on average, and was up to about 1 eV too narrow in ionic ones."}, "notes": ["Coordinates of k are in the reciprocal axes of the conventional cell."], "values": {"band_gap_eV": 1.17, "gap_type": "indirect", "valence_top_at": "zone-boundary point k = (0, 0, 1.5)", "conduction_bottom_at": "zone-boundary point k = (0, 0.5, 1)", "least_direct_gap_eV": 2.06, "least_direct_gap_at": "zone-boundary point k = (0, 0, 1.5)", "band_gap_with_spin_orbit_eV": 1.15}, "structure": {"cell": {"a": 4.107, "c": 23.024}, "sites": [["Y", "3a", 0, 0, 0], ["In", "3b", 0, 0, 0.5], ["Se", "6c", 0, 0, 0.2633]], "relaxed_in": "r²SCAN+rVV10", "starting_structure": "a calculated one, made by putting other elements into a structure from the Materials Project or the Crystallography Open Database and relaxing it with the learned potential PET-OMat"}, "ground_state": {"method": "r²SCAN+rVV10", "program": "dft", "energy_above_hull_meV_per_atom": 33, "band_gap_eV": 0.87, "magnetic_order": "none"}, "notes_on_the_results": {"notes": ["The gap with spin–orbit coupling is HSE06's, less the 0.02 eV that the coupling takes from the gap in r²SCAN on this structure."]}, "run_times": {"this_property": ["HSE06 single point with band energies (4 atoms, 196 k-points, bands at 3 k-points): 18 s on 16 vCPUs (AMD EPYC).", "r²SCAN single point, 2 runs (4 atoms): 5 s (100 k-points) and 5 s (392 k-points) on 4 vCPUs (AMD EPYC).", "r²SCAN single point with band energies, 2 runs (4 atoms, 242 k-points): 7 s (bands at 53 k-points) and 9 s (bands at 150 k-points) on 4 vCPUs (AMD EPYC).", "r²SCAN+SOC single point with band energies (4 atoms, 196 k-points, with a search for the band edges over many further k-points): 6 s on 16 vCPUs (AMD EPYC).", "Together these used 8.1 vCPU-minutes.", "Of these, the runs added for a study of the band edges with spin–orbit coupling (methods run: r²SCAN, r²SCAN+SOC) used 3.3 vCPU-minutes.", "A calculation may also rest on runs that weren't added for it."]}}